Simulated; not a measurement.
{"material": "amorphous SiO₂/largely crystalline HfO₂ with an oxide layer of Zr", "family": "dipole layers between amorphous silica and largely crystalline hafnia", "design": {"dopant": "Zr", "codopant": null, "share": 50}, "added_cations_1e14_per_cm2": {"Zr": 7.26}, "method": "Learned potentials made this structure. NEP89 quenched the two films, and PET-MAD relaxed them, and then, with every mass set to 25 u, melted the middle of the stack at 5000 K, held it at 3200 K for 4.5 ps, cooled it to 1400 K in 9 ps and then to 100 K, and relaxed it. r²SCAN at 500 eV (PAW, Γ point, dipole correction) then relaxed it for up to 12 steps, towards 0.12 eV/Å. Atoms tagged 0 stayed where the potentials put them, and those tagged 2 moved as one body. The undoped stacks' and crystalline oxides' values were calculated beforehand in the DFT code, with the same PAW files. A threshold shift is the vacuum step of a blank, which is the same stack with a layer of HfO₂, less this stack's.", "check_against_measurements": "This method missed its check: for six elements, differences between mean shifts were 0.32 V off, where 0.25 was allowed and predicting no change gives 0.44. That supports a large change's direction, and not its size. The other quantities are unchecked. No measured shift was compared for Zr.", "limits": "There is no silicon channel, gate metal or fixed charge, and the layer was put at the interface by hand. The potentials have no explicit long-range electrostatics. PET-MAD's energies favour large dipoles more than r²SCAN's do, so it probably exaggerates differences between layers. The slab's free faces can set its gap. The melt's height is fixed by an assumed volume for each oxide, which the added thickness mostly repeats.", "note": "This is one small glass. Its step scatters from glass to glass by 0.6 to 1.2 V, depending on the layer, so only the mean of many is a prediction. A state's shares are as the DFT code divides it among the atoms, and another division would give other shares.", "zero_of_the_shifts": "The blank only adds HfO₂ to HfO₂, which should shift nothing, yet its vacuum step lies 0.26 ± 0.05 V from that of the stack with no layer, for an unknown cause. So the zero of these shifts is unsure by about that much, and those from the blank were mostly more negative than the measured ones. This layer's mean shift is negative from the blank and positive from the stack with no layer, so the calculation doesn't show which way it moves a threshold.", "threshold_shift_of_all_cells_V": {"mean": -0.075, "standard_error": 0.065, "cells": 125, "mean_from_the_stack_with_no_layer": 0.199}, "r2SCAN": {"vacuum_step_hafnia_less_silica_eV": -1.039, "slab_gap_eV": 4.383, "highest_filled_state_shares": {"O": 0.95, "Si": 0.0, "Hf": 0.04, "Zr": 0.0}, "lowest_empty_state_shares": {"O": 0.36, "Si": 0.03, "Hf": 0.15, "Zr": 0.45}, "threshold_shift_V": -0.752, "largest_force_left_eV_per_angstrom": 0.048, "dopants": {"Zr": {"effective_coordination_number": 5.37, "oxygen_bond_angstrom": 2.079, "share_of_its_oxygens_on_Si": 0.26, "share_of_its_oxygens_on_Hf": 0.74}}, "Si_O_Si_bridges": 43, "oxygens_on_one_Si": 10, "O_O_bonds": 0}, "structure_from_the_learned_potentials": {"cell_angstrom": [10.5, 10.5, 29.0], "elements": "O O Si O Si O Si O O O O Si O Si O O Si O O O O O O Si O O O O Si O O O Si Si Si O O Si O O Si O Si O O Si Si O O Si O Si Si O Si Si O O O O O O O O O O O Si O O Si Si Hf O O Hf O Hf Hf O O O O O O Hf O Hf O O O O O Hf Hf O Hf Hf O O Hf Hf O O Hf Hf Hf O O Hf O Hf O O O O O O Hf Hf O O O Hf O Hf O O O O O O O O O O O O Hf O O O Hf Hf Zr O O O O O O O O Zr O O Zr O O O Zr Zr O Zr O O Zr Zr", "tags": "111000110001001010101111110011110111101001001100010100001011100110110101222222112212222211212222122111211211212111222212121211211121111121121121111111111111111111111111", "positions_angstrom": [[0.237, 7.581, 15.176], [1.962, 3.998, 9.388], [1.525, 7.25, 11.188], [10.055, 2.446, 8.991], [4.059, 4.326, 6.041], [10.076, 6.903, 7.833], [0.98, 4.492, 12.381], [1.452, 2.059, 15.084], [9.13, 8.247, 5.954], [6.52, 6.773, 7.796], [8.006, 0.011, 5.886], [4.254, 8.915, 10.781], [5.602, 4.932, 5.975], [1.937, 6.441, 5.733], [1.371, 7.01, 9.64], [5.473, 0.71, 6.623], [7.083, 5.799, 12.396], [7.048, 4.171, 8.028], [8.102, 7.994, 9.922], [9.766, 10.467, 7.739], [9.03, 0.666, 10.342], [5.414, 8.166, 9.865], [3.764, 10.281, 10.001], [3.182, 1.194, 9.515], [4.873, 4.839, 9.599], [0.048, 7.894, 11.518], [3.003, 5.303, 5.195], [2.064, 6.485, 7.358], [7.816, 3.296, 14.196], [3.837, 3.367, 15.013], [4.042, 2.559, 9.754], [8.281, 6.883, 12.318], [3.913, 1.186, 6.467], [8.894, 8.051, 11.409], [6.442, 4.337, 9.636], [5.578, 0.168, 14.334], [2.9, 8.102, 11.234], [9.46, 9.825, 6.249], [6.693, 2.89, 10.34], [7.665, 1.368, 8.081], [1.809, 9.397, 5.99], [7.059, 5.336, 10.799], [6.841, 5.403, 6.972], [6.835, 9.361, 7.999], [8.674, 9.405, 12.303], [0.842, 2.901, 9.886], [6.793, 7.977, 8.855], [0.389, 10.054, 5.465], [3.007, 0.001, 5.758], [4.691, 0.29, 13.011], [3.948, 2.685, 5.749], [3.576, 3.988, 9.057], [1.074, 7.456, 8.194], [0.328, 6.162, 5.428], [9.141, 1.09, 8.755], [9.542, 6.713, 6.306], [3.083, 3.407, 18.031], [3.537, 4.511, 7.522], [4.752, 9.361, 12.255], [5.474, 1.213, 11.922], [1.817, 5.798, 11.854], [3.166, 1.264, 7.913], [1.465, 8.93, 7.553], [7.703, 2.342, 12.768], [5.77, 6.337, 13.164], [2.218, 7.992, 5.228], [6.683, 2.755, 15.207], [6.219, 2.61, 11.86], [8.254, 5.712, 6.193], [1.698, 1.511, 10.125], [6.946, 0.243, 7.129], [1.889, 1.872, 13.537], [9.853, 8.634, 23.368], [2.849, 2.137, 21.799], [8.098, 4.541, 23.794], [8.101, 0.727, 22.279], [9.847, 2.139, 21.796], [4.6, 0.727, 22.282], [7.779, 5.048, 18.442], [8.164, 0.909, 20.152], [2.849, 7.384, 21.782], [1.101, 9.779, 23.8], [4.672, 1.464, 20.032], [8.104, 9.783, 23.8], [9.851, 4.857, 21.98], [6.351, 8.636, 23.372], [6.349, 10.111, 21.99], [1.102, 5.972, 22.262], [9.775, 5.748, 18.434], [7.967, 6.184, 20.157], [4.597, 9.782, 23.805], [1.071, 0.84, 20.095], [9.856, 7.385, 21.78], [2.851, 3.39, 23.38], [6.35, 3.393, 23.376], [8.098, 2.097, 23.752], [4.65, 3.272, 16.755], [9.849, 3.391, 23.378], [9.852, 10.111, 21.984], [5.102, 8.391, 16.344], [6.432, 6.927, 16.06], [9.8, 7.374, 19.644], [4.602, 2.095, 23.756], [4.125, 8.697, 19.359], [6.141, 7.83, 19.744], [1.101, 0.726, 22.278], [9.94, 2.224, 19.604], [1.124, 3.389, 19.855], [1.1, 7.336, 23.738], [8.154, 10.048, 18.493], [1.101, 4.535, 23.796], [1.079, 4.738, 18.294], [7.384, 1.401, 17.733], [6.607, 6.798, 18.064], [6.351, 4.858, 21.974], [8.103, 7.342, 23.734], [6.346, 2.138, 21.795], [2.852, 4.855, 21.982], [2.833, 7.202, 19.653], [8.101, 5.976, 22.26], [9.685, 8.623, 17.78], [4.602, 4.539, 23.796], [8.152, 8.625, 19.914], [2.85, 8.633, 23.37], [0.444, 10.29, 16.138], [6.74, 0.778, 15.798], [1.096, 2.092, 23.753], [9.251, 3.218, 14.922], [8.026, 5.271, 16.451], [5.456, 3.792, 12.589], [6.353, 7.388, 21.782], [3.194, 0.925, 13.26], [5.289, 5.278, 15.828], [8.278, 3.437, 19.623], [0.548, 1.183, 12.829], [6.057, 3.775, 18.301], [4.604, 7.342, 23.734], [7.601, 9.557, 16.548], [9.379, 9.072, 15.666], [2.85, 10.11, 21.986], [10.426, 3.091, 17.653], [4.632, 6.335, 20.166], [4.601, 5.974, 22.261], [4.336, 9.744, 17.613], [4.354, 4.983, 13.995], [2.475, 8.729, 17.109], [2.105, 3.406, 12.913], [9.895, 0.734, 18.155], [10.475, 5.077, 13.454], [6.15, 9.689, 18.731], [2.754, 0.565, 18.177], [0.745, 5.32, 16.263], [0.201, 3.636, 11.202], [2.01, 6.98, 16.031], [7.767, 4.808, 13.593], [8.191, 7.417, 15.11], [2.76, 2.052, 19.591], [2.547, 6.162, 17.916], [8.782, 0.539, 14.821], [1.094, 8.499, 19.592], [10.286, 1.786, 16.055], [1.071, 9.932, 18.173], [1.11, 6.044, 20.129], [6.564, 2.157, 19.486], [3.032, 6.382, 14.514], [4.966, 1.193, 16.844], [9.196, 0.779, 12.312], [9.574, 5.732, 15.111]]}, "structure_after_r2SCAN": {"cell_angstrom": [10.5, 10.5, 29.0], "elements": "O O Si O Si O Si O O O O Si O Si O O Si O O O O O O Si O O O O Si O O O Si Si Si O O Si O O Si O Si O O Si Si O O Si O Si Si O Si Si O O O O O O O O O O O Si O O Si Si Hf O O Hf O Hf Hf O O O O O O Hf O Hf O O O O O Hf Hf O Hf Hf O O Hf Hf O O Hf Hf Hf O O Hf O Hf O O O O O O Hf Hf O O O Hf O Hf O O O O O O O O O O O O Hf O O O Hf Hf Zr O O O O O O O O Zr O O Zr O O O Zr Zr O Zr O O Zr Zr", "tags": "111000110001001010101111110011110111101001001100010100001011100110110101222222112212222211212222122111211211212111222212121211211121111121121121111111111111111111111111", "positions_angstrom": [[0.416, 7.188, 15.075], [1.969, 3.917, 9.349], [1.551, 7.138, 11.162], [10.055, 2.446, 8.991], [4.059, 4.326, 6.041], [10.076, 6.903, 7.833], [1.074, 4.377, 12.326], [1.66, 1.821, 15.011], [9.13, 8.247, 5.954], [6.52, 6.773, 7.796], [8.006, 0.011, 5.886], [4.241, 8.811, 10.703], [5.602, 4.932, 5.975], [1.937, 6.441, 5.733], [1.388, 6.975, 9.613], [5.473, 0.71, 6.623], [7.186, 5.633, 12.368], [7.048, 4.171, 8.028], [8.107, 7.971, 9.902], [9.766, 10.467, 7.739], [9.068, 0.58, 10.307], [5.388, 8.081, 9.785], [3.754, 10.194, 9.954], [3.188, 1.126, 9.509], [4.874, 4.76, 9.598], [0.072, 7.748, 11.513], [3.003, 5.303, 5.195], [2.064, 6.485, 7.358], [7.965, 3.098, 14.031], [3.997, 2.849, 14.689], [4.043, 2.493, 9.775], [8.272, 6.806, 12.26], [3.913, 1.186, 6.467], [8.924, 7.952, 11.371], [6.447, 4.276, 9.607], [5.6, -0.054, 14.204], [2.899, 8.026, 11.216], [9.46, 9.825, 6.249], [6.774, 2.799, 10.2], [7.665, 1.368, 8.081], [1.809, 9.397, 5.99], [7.054, 5.277, 10.758], [6.841, 5.403, 6.972], [6.835, 9.361, 7.999], [8.784, 9.275, 12.316], [0.866, 2.82, 9.863], [6.793, 7.977, 8.855], [0.389, 10.054, 5.465], [3.007, 0.001, 5.758], [4.784, 0.125, 12.859], [3.948, 2.685, 5.749], [3.582, 3.919, 9.042], [1.074, 7.456, 8.194], [0.328, 6.162, 5.428], [9.141, 1.09, 8.755], [9.542, 6.713, 6.306], [3.145, 3.019, 17.702], [3.537, 4.511, 7.522], [4.844, 9.187, 12.141], [5.597, 1.03, 11.776], [1.871, 5.654, 11.71], [3.166, 1.264, 7.913], [1.465, 8.93, 7.553], [7.805, 2.152, 12.589], [5.974, 6.071, 13.381], [2.218, 7.992, 5.228], [6.808, 2.49, 14.963], [6.357, 2.414, 11.703], [8.254, 5.712, 6.193], [1.693, 1.417, 10.084], [6.946, 0.243, 7.129], [2.068, 1.745, 13.453], [9.995, 8.153, 22.944], [2.991, 1.655, 21.375], [8.24, 4.059, 23.371], [8.244, 0.245, 21.856], [9.99, 1.658, 21.372], [4.742, 0.245, 21.859], [7.88, 4.59, 18.048], [8.307, 0.459, 19.75], [2.992, 6.903, 21.359], [1.243, 9.297, 23.376], [4.79, 0.962, 19.64], [8.246, 9.302, 23.376], [9.994, 4.376, 21.556], [6.494, 8.154, 22.948], [6.492, 9.63, 21.566], [1.245, 5.491, 21.839], [9.89, 5.428, 17.792], [8.186, 5.712, 19.733], [4.74, 9.301, 23.381], [1.208, 0.376, 19.683], [9.998, 6.904, 21.356], [2.994, 2.909, 22.957], [6.493, 2.912, 22.952], [8.241, 1.616, 23.328], [4.749, 2.92, 16.484], [9.992, 2.91, 22.954], [9.995, 9.63, 21.56], [5.235, 7.983, 15.988], [6.467, 6.482, 15.602], [9.928, 6.937, 19.189], [4.744, 1.614, 23.332], [4.306, 8.297, 18.99], [6.281, 7.389, 19.318], [1.243, 0.244, 21.854], [10.043, 1.82, 19.223], [1.243, 2.934, 19.496], [1.243, 6.855, 23.314], [8.32, 9.626, 18.104], [1.244, 4.053, 23.372], [1.284, 4.307, 17.945], [7.627, 1.049, 17.382], [6.739, 6.345, 17.66], [6.493, 4.377, 21.551], [8.246, 6.861, 23.31], [6.488, 1.656, 21.372], [2.995, 4.374, 21.558], [2.986, 6.826, 19.256], [8.244, 5.494, 21.837], [9.829, 8.268, 17.414], [4.745, 4.058, 23.372], [8.289, 8.174, 19.505], [2.993, 8.152, 22.946], [0.572, 9.913, 15.73], [6.937, 0.518, 15.519], [1.239, 1.61, 23.329], [9.439, 2.928, 14.649], [7.987, 4.699, 16.039], [5.58, 3.621, 12.385], [6.495, 6.907, 21.358], [3.287, 0.759, 13.015], [5.201, 4.849, 15.664], [8.381, 3.003, 19.266], [0.7, 1.096, 12.765], [6.152, 3.355, 18.013], [4.747, 6.86, 23.31], [7.794, 9.261, 16.135], [9.528, 8.688, 15.264], [2.993, 9.628, 21.563], [10.444, 2.778, 17.331], [4.771, 5.904, 19.751], [4.744, 5.493, 21.837], [4.507, 9.379, 17.255], [4.372, 4.543, 13.776], [2.655, 8.332, 16.797], [2.25, 3.322, 12.852], [10.066, 0.359, 17.753], [10.568, 4.968, 13.376], [6.325, 9.276, 18.317], [2.885, 0.168, 17.761], [1.124, 4.837, 15.922], [0.259, 3.494, 11.212], [2.243, 6.591, 15.723], [7.962, 4.549, 13.336], [8.379, 6.975, 15.001], [2.872, 1.599, 19.215], [2.767, 5.747, 17.582], [8.916, 0.347, 14.51], [1.226, 8.068, 19.196], [10.41, 1.419, 15.773], [1.212, 9.514, 17.788], [1.211, 5.595, 19.678], [6.668, 1.698, 19.105], [3.161, 6.07, 14.115], [5.183, 0.871, 16.666], [9.346, 0.661, 12.286], [9.769, 5.325, 15.154]]}, "run_times": ["melt and quench of 2 cells with the learned potential PET-MAD, 64 runs (168 atoms): 2,068 to 5,684 s each on 4 vCPUs (AMD EPYC, Intel Xeon).", "r²SCAN relaxation, 127 runs (168 atoms): 86 to 1,013 s each on 16 vCPUs (AMD EPYC, Intel Xeon).", "HSE06 single point, 4 runs (168 atoms): 453 to 601 s each on 16 vCPUs (AMD EPYC)."]}